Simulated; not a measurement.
{"formula": "CaLa9Cr5Ti5O30", "space_group": "P1", "property": "magnetic ordering temperature, exchange couplings and magnons", "method": {"name": "r²SCAN linear response, with a classical Monte Carlo", "program": "The DFT code and UppASD 6.0.2", "known_error": "On insulators it came within a fifth of the measured ordering temperature for 10 of 16 in our first test, but within a quarter for only 3 of 11 in a second, where it gave 0.5 to 5 times the measured one."}, "notes": ["These values belong to the calculated collinear order, which may well not be the real one, and another order would have others.", "The spins are turned slightly, with all the electrons free to relax, and the energy is mapped on E = −Σ J e·e over pairs of unit vectors, so a positive J favours parallel spins.", "The response is on a k-mesh of 64 points, with 512 empty bands and a smearing of 0.05 eV.", "The response leaves out the U with which the crystal was relaxed.", "The model leaves out anisotropy, which can hold a collinear order against a small gain.", "The Curie–Weiss temperature is much rougher than an ordering temperature, and can have the wrong sign where couplings compete.", "A coupling's neighbours are the number of such pairs that an atom of its first site has, on average.", "For Cr, Mn, Fe and Ni, r²SCAN's couplings are about 1.1 to 1.7 times too strong (judging by Alaei et al., arXiv:2504.15764). Classical spins order too low, which partly hides that in the temperature.", "An element's sites are numbered as they come in the structure.", "The remaining notes are on the crystal's structure and ground state.", "In our tests on oxides, the gap in r²SCAN with a U missed measured ones by 0.5 eV on average, and was about as often too wide as too narrow.", "r²SCAN+U can choose the wrong magnetic order, or give one to a crystal that really has none."], "caution": "Some of these results are doubtful; see the notes after them.", "values": {"curie_temperature_K": null, "mean_field_temperature_K": null, "curie_weiss_temperature_K": -187, "model_keeps_the_order": false, "magnon_bandwidth_meV": null, "mean_spins_with_what_they_induce_μB": {"Cr1": 2.94, "Cr2": 2.89, "Cr3": 2.92, "Cr4": 2.9, "Cr5": 2.87, "Ti1": 0.85, "Ti2": 0.95, "Ti3": 1.02, "Ti4": 0.93}, "chief_couplings": [{"pair": "Cr5–Ti2", "distance_Å": 3.88, "neighbours": 1, "spins": "parallel", "J_meV": -1.8}, {"pair": "Cr5–Ti4", "distance_Å": 3.89, "neighbours": 1, "spins": "opposed", "J_meV": -14.5}, {"pair": "Cr5–Ti4", "distance_Å": 3.91, "neighbours": 1, "spins": "opposed", "J_meV": -0.42}, {"pair": "Cr1–Cr3", "distance_Å": 3.89, "neighbours": 1, "spins": "opposed", "J_meV": -10.4}, {"pair": "Cr1–Cr3", "distance_Å": 3.93, "neighbours": 1, "spins": "opposed", "J_meV": -15.4}, {"pair": "Cr2–Cr4", "distance_Å": 3.9, "neighbours": 1, "spins": "opposed", "J_meV": -10.8}, {"pair": "Cr1–Cr4", "distance_Å": 3.91, "neighbours": 1, "spins": "opposed", "J_meV": -10.0}, {"pair": "Cr1–Cr4", "distance_Å": 3.92, "neighbours": 1, "spins": "opposed", "J_meV": -13.8}, {"pair": "Ti1–Ti3", "distance_Å": 3.91, "neighbours": 1, "spins": "parallel", "J_meV": 14.6}, {"pair": "Cr2–Cr3", "distance_Å": 3.91, "neighbours": 1, "spins": "opposed", "J_meV": -14.2}, {"pair": "Ti1–Ti4", "distance_Å": 3.92, "neighbours": 2, "spins": "parallel", "J_meV": 17.0}, {"pair": "Cr4–Ti1", "distance_Å": 3.95, "neighbours": 1, "spins": "opposed", "J_meV": -17.2}, {"pair": "Cr3–Ti1", "distance_Å": 3.95, "neighbours": 1, "spins": "opposed", "J_meV": -16.2}, {"pair": "Cr2–Ti2", "distance_Å": 3.97, "neighbours": 1, "spins": "opposed", "J_meV": -13.6}]}, "structure": {"cell": {"a": 5.534, "b": 9.611, "c": 12.336, "alpha": 75.16, "beta": 77.86, "gamma": 73.96}, "sites": [["Ca", "1a", -0.0164, 0.0033, 0.0047], ["La", "1a", 0.0061, 0.4969, 0.4977], ["La", "1a", 0.205, 0.8963, 0.6955], ["La", "1a", 0.1928, 0.3958, 0.2028], ["La", "1a", 0.4075, 0.2936, 0.8992], ["La", "1a", 0.3906, 0.8012, 0.4028], ["La", "1a", 0.6, 0.204, 0.5978], ["La", "1a", 0.6038, 0.6881, 0.0974], ["La", "1a", 0.7993, 0.5971, 0.7973], ["La", "1a", 0.8038, 0.0949, 0.2986], ["Cr", "1a", 0.1991, 0.1481, 0.4504], ["Cr", "1a", 0.4, 0.5498, 0.6481], ["Cr", "1a", 0.5985, 0.4457, 0.35], ["Cr", "1a", 0.7983, 0.8487, 0.5498], ["Cr", "1a", 0.8031, 0.3429, 0.0484], ["Ti", "1a", -0.001, 0.7475, 0.2479], ["Ti", "1a", 0.0015, 0.2457, 0.751], ["Ti", "1a", 0.199, 0.648, 0.9485], ["Ti", "1a", 0.4012, 0.0466, 0.1473], ["Ti", "1a", 0.5952, 0.9471, 0.8512], ["O", "1a", 0.0658, 0.4581, 0.9832], ["O", "1a", 0.0643, 0.1685, 0.1108], ["O", "1a", 0.1275, 0.2279, 0.5898], ["O", "1a", 0.0696, 0.661, 0.1065], ["O", "1a", 0.144, 0.4317, 0.7119], ["O", "1a", 0.1327, 0.7225, 0.5879], ["O", "1a", 0.2637, 0.8569, 0.1873], ["O", "1a", 0.269, 0.5654, 0.3107], ["O", "1a", 0.3282, 0.6282, 0.7881], ["O", "1a", 0.2618, 0.0675, 0.3131], ["O", "1a", 0.35, 0.1189, 0.7825], ["O", "1a", 0.3301, 0.8385, 0.9138], ["O", "1a", 0.4645, 0.976, 0.5117], ["O", "1a", 0.4614, 0.2654, 0.3846], ["O", "1a", 0.541, 0.0243, 0.9839], ["O", "1a", 0.4717, 0.471, 0.5079], ["O", "1a", 0.5479, 0.5178, 0.984], ["O", "1a", 0.5365, 0.2333, 0.1137], ["O", "1a", 0.6592, 0.6697, 0.5811], ["O", "1a", 0.6602, 0.3802, 0.7106], ["O", "1a", 0.7334, 0.4242, 0.1896], ["O", "1a", 0.6702, 0.8652, 0.71], ["O", "1a", 0.7305, 0.9263, 0.1867], ["O", "1a", 0.7369, 0.627, 0.3149], ["O", "1a", 0.8563, 0.0624, 0.7786], ["O", "1a", 0.8516, 0.7716, 0.909], ["O", "1a", 0.9212, 0.8287, 0.393], ["O", "1a", 0.8769, 0.2627, 0.9087], ["O", "1a", 0.9409, 0.0274, 0.5188], ["O", "1a", 0.9324, 0.3203, 0.391]], "relaxed_in": "r²SCAN+U (U = 1 eV on Cr and 1.4 eV on Ti)", "starting_structure": "a calculated one from the Materials Project"}, "ground_state": {"method": "r²SCAN+U", "program": "dft", "energy_above_hull_meV_per_atom": 17, "magnetic_order": "ferrimagnetic", "kind_of_order_is_decided_in_this_method": false}, "notes_on_the_results": {"notes": ["In this calculation it has a gap of only 0.07 eV. That is judged on a k-mesh, between whose points so narrow a gap may close.", "All of one atom's couplings add up to: Cr1 +40.6, Cr2 +54.8, Cr3 +49.7, Cr4 +67.4, Cr5 +31.7, Ti1 +79.7, Ti2 +12.3, Ti3 +37.9, Ti4 +45.5 meV. In such a sum each counts as positive where it favours this order. The model fades them out between 7 and 14 Å, and each sum is of the faded ones, though the chief couplings are given whole. Couplings that aren't listed change these sums markedly. In the model, parallel spins lie 42 meV per spin above this order, with the structure held.", "Cooled in UppASD, the model ends in another collinear order, 0.92 meV per spin below this order. That gain is 3.8% of the cooled state's energy. In that state the Ti2–Ti4 pairs at 5.52 Å that are opposed in this order have a mean cosine of +1.00, and the Ti2–Ti3 pairs at 5.53 Å that are opposed in this order have a mean cosine of +1.00.", "In a classical Monte Carlo (UppASD) the cooled state orders at 99 K, against 210 K in mean field. Since that state isn't the collinear order that was calculated, neither of its temperatures is given as a value. In one direction the order has next to no stiffness, so the Monte Carlo's figure depends much on the shape of the sample that was simulated, and isn't given as a value. In a ferrimagnet the Curie–Weiss temperature describes only the susceptibility far above the transition, and says little about the transition itself.", "With the same couplings, quantum spins that all had one S would have mean-field and Curie–Weiss temperatures (S + 1)/S times as large as these classical ones. But the model's moments differ in size, and if the real spins do too, no such factor holds.", "The remaining notes are on the crystal's structure and ground state.", "The lowest calculated mixture of competing phases rests on the fitted energy of Cr, with which that metal's compounds are usually off by 0.1 eV for each of its atoms, and seldom by over 0.3. Alloys and other metal-rich compounds of Cr are left out in r²SCAN+U, and one of them might lower the mixture.", "The magnetic order is undecided, since the lowest states are too close to rank with confidence."]}, "run_times": {"this_property": ["r²SCAN single point (50 atoms, 30 k-points, spin-polarised, light settings): 97 s on 16 vCPUs (AMD EPYC).", "r²SCAN single point with exchange couplings (50 atoms, 64 k-points, spin-polarised): 1.9 h on 32 vCPUs (Intel Xeon).", "UppASD, classical Heisenberg Monte Carlo temperature scan with the model's ground state (9 spins and 721 couplings per cell, supercells of some thousands of spins): 42 s on 16 vCPUs (Intel Xeon).", "Together these used 61 vCPU-hours."]}}